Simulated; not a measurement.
{"formula": "SrCa2CuF8", "space_group": "P-1", "property": "magnetic ground state among collinear orders", "method": {"name": "r²SCAN+U (U = 3 eV on Cu)", "program": "dft", "known_error": "It can choose the wrong order, or give one to a crystal that really has none, and on three antiferromagnets of divalent Cu in our tests, r²SCAN with a U made the strongest coupling 1.3 to 1.9 times the measured one. Its competing phases and elements may have used one too. Put on one zero, their energies agreed within 0.13 meV per atom in nine of ten, but about one magnetic run in fifty ended in another state."}, "notes": ["The moments are spins alone, and a site's is that within a sphere whose radius is about 0.4 of its atom's shortest bond.", "A label such as F2 counts that element's sites, in the structure's order.", "In our tests on five chlorides and bromides, the gap in r²SCAN with a U was up to 1.5 eV too narrow. We have tested no fluoride, whose gap may be several eV too narrow."], "caution": "Some of these results are doubtful; see the notes after them.", "structure": {"cell": {"a": 3.942, "b": 5.481, "c": 7.738, "alpha": 84.73, "beta": 89.01, "gamma": 85.31}, "sites": [["Sr", "1a", 0, 0, 0], ["Ca", "2i", 0.4908, 0.4794, 0.2591], ["Cu", "1b", 0, 0, 0.5], ["F", "2i", 0.032, 0.3221, 0.7604], ["F", "2i", 0.0528, 0.1833, 0.284], ["F", "2i", 0.4015, 0.7659, 0.4794], ["F", "2i", 0.5071, 0.7371, 0.9831]], "relaxed_in": "r²SCAN+U (U = 3 eV on Cu)", "starting_structure": "a calculated one from the Alexandria database"}, "values": {"magnetic_order": "ferromagnetic", "kind_of_order_is_decided_in_this_method": false, "net_moment_μB_per_formula_unit": 1.0, "magnetisation_T": 0.07, "site_moments_μB": {"Cu": 0.79, "F2": 0.05, "F3": 0.05}, "list_of_orders": [{"order": "spins opposed in none of the Cu–Cu pairs at 3.94 Å, all at 5.48 Å and all at 7.74 Å", "energy_meV_per_magnetic_atom": 0.0}, {"order": "spins opposed in none of the Cu–Cu pairs at 3.94 Å, all at 5.48 Å and none at 7.74 Å", "energy_meV_per_magnetic_atom": 0.0}, {"order": "spins opposed in none of the Cu–Cu pairs at 3.94 Å, none at 5.48 Å and all at 7.74 Å", "energy_meV_per_magnetic_atom": 0.0}, {"order": "parallel spins", "energy_meV_per_magnetic_atom": 0}, {"order": "spins opposed in all of the Cu–Cu pairs at 3.94 Å, none at 5.48 Å and all at 7.74 Å", "energy_meV_per_magnetic_atom": 0.1}]}, "ground_state": {"method": "r²SCAN+U", "program": "dft", "energy_above_hull_meV_per_atom": 57}, "notes_on_the_results": {"notes": ["By their coarse meshes of k-points, the list's energies can be several meV off.", "The lowest orders that were compared lie within 1 meV per magnetic atom of each other, so in this method the crystal would order only below about 10 K, if at all, unless other pairs of spins couple more strongly.", "The magnetic order is undecided, since the lowest states are too close to rank with confidence. One of them has opposed spins and no net moment, and the values are for another.", "This is the lowest state found from nine collinear starts. The list's distances and energies, per Cu, are from rougher runs with fewer k-points, on the structure relaxed from parallel spins. With the full k-points, and relaxed only where that promised a gain, the best other state lies within 0.1 meV per Cu of it. The gap depends on the order: in r²SCAN+U and on the same k-points, another state, with opposed spins and no net moment, has a gap that is 0.05 eV wider. The list leaves out further states, from +0.1 up.", "The electrons with a U may settle in several states, and this is the lowest that a search found in this cell."]}}